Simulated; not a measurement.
{"formula": "BaZnPb", "space_group": "P6_3/mmc", "property": "electric field gradients and quadrupole couplings", "method": {"name": "r²SCAN", "program": "dft", "known_error": "In our tests on 74 crystals, 83 quadrupole couplings of various elements lay typically 10% from the measured ones, and within 25% four times in five, though small ones can be far off."}, "notes": ["The gradients are for atoms at rest. Vzz is the tensor's principal value of largest size. A coupling is the size of eQVzz/h, for the isotope's tabulated quadrupole moment Q (Stone, IAEA, INDC(NDS)-0833, 2021).", "Spin–orbit coupling is left out, which can move the gradients at and beside Pb. In our tests it moved some heavy elements' by next to nothing, and Bi's in Bi₂Se₃ by over half.", "We haven't compared a gradient at Pb with measurement, so the known error doesn't cover it."], "caution": "Some of these results are doubtful; see the notes after them.", "values": {"sites": {"Ba": {"Vzz_1e21_V_per_m2": -1.0, "asymmetry": 0.0, "isotope": "137Ba", "quadrupole_coupling_size_MHz": 5.73, "highest_NQR_line_MHz": 2.87}, "Zn": {"Vzz_1e21_V_per_m2": 8.08, "asymmetry": 0.0, "Vzz_axis": "along c", "isotope": "67Zn", "quadrupole_coupling_size_MHz": 23.8, "highest_NQR_line_MHz": 7.15}, "Pb": {"Vzz_1e21_V_per_m2": -23.2, "asymmetry": 0.0}}}, "structure": {"cell": {"a": 4.804, "c": 9.911}, "sites": [["Ba", "2a", 0, 0, 0], ["Zn", "2c", "1/3", "2/3", 0.25], ["Pb", "2d", "1/3", "2/3", 0.75]], "relaxed_in": "r²SCAN", "starting_structure": "a measured one from the Crystallography Open Database"}, "ground_state": {"method": "r²SCAN", "program": "dft", "energy_above_hull_meV_per_atom": 19, "magnetic_order": "none"}, "notes_on_the_results": {"notes": ["At Ba and Pb, a coarser mesh of k-points may change the gradient by up to a quarter, or by 0.04 × 10²¹ V/m² where it is small.", "The remaining notes are on the crystal's structure and ground state.", "Spin–orbit coupling takes the ground state's density of states at the Fermi level from 0.13 to 0.16 per eV per atom."]}, "run_times": {"this_property": ["r²SCAN single point with electric field gradients (6 atoms, 2,601 k-points): 9 s on 16 vCPUs (AMD EPYC).", "r²SCAN single point with electric field gradients (6 atoms, 1,183 k-points): 20 s on 4 vCPUs (AMD EPYC).", "Together these used 3.7 vCPU-minutes."]}}